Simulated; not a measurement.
{"material": "amorphous SiO₂/largely crystalline HfO₂ with an oxide layer of 50% Gd and 50% Yb", "family": "dipole layers between amorphous silica and largely crystalline hafnia", "design": {"dopant": "Gd", "codopant": "Yb", "share": 50}, "added_cations_1e14_per_cm2": {"Gd": 3.63, "Yb": 3.63}, "method": "Learned potentials made this structure. NEP89 quenched the two films, and PET-MAD relaxed them, and then, with every mass set to 25 u, melted the middle of the stack at 5000 K, held it at 3200 K for 4.5 ps, cooled it to 1400 K in 9 ps and then to 100 K, and relaxed it. r²SCAN in VASP at 420 eV (PAW, Γ point, dipole correction) then relaxed it for up to 12 steps, towards 0.12 eV/Å. Atoms tagged 0 stayed where the potentials put them, and those tagged 2 moved as one body. A threshold shift is the vacuum step of a blank, which is the same stack with a layer of HfO₂, less this stack's. The learned potential is poor for open 4f shells, so it melted Y in place of Gd, and only the DFT relaxation tells the two apart. There Gd is trivalent, with its 4f electrons held in the core, so their levels are left out of the gap. The learned potential is poor for open 4f shells, so it melted Lu in place of Yb, and only the DFT relaxation tells the two apart. There Yb is trivalent, with its 4f electrons held in the core, so their levels are left out of the gap. Our DFT code has no PAW file of Eu, Gd or Yb with 4f in the core, so VASP calculated these cells. The undoped ones are our DFT code's.", "check_against_measurements": "This method missed its check: for six elements, differences between mean shifts were 0.32 V off, where 0.25 was allowed and predicting no change gives 0.44. That supports a large change's direction, and not its size. The other quantities are unchecked. Measured with Gd alone, in other stacks: about −0.35 V from a cap of unknown dose, though +0.11 V without the gate's silicon overlayer (Caraveo-Frescas et al., Applied Physics Letters, 2012). No measured shift was compared for Yb.", "limits": "There is no silicon channel, gate metal or fixed charge, and the layer was put at the interface by hand. The potentials have no explicit long-range electrostatics. PET-MAD's energies favour large dipoles more than r²SCAN's do, so it probably exaggerates differences between layers. The slab's free faces can set its gap. The melt's height is fixed by an assumed volume for each oxide, which the added thickness mostly repeats.", "note": "This is one small glass. Its step scatters from glass to glass by 0.6 to 1.2 V, depending on the layer, so only the mean of many is a prediction. A state's shares are of its weight inside VASP's PAW spheres, and another division would give other shares.", "zero_of_the_shifts": "The blank only adds HfO₂ to HfO₂, which should shift nothing, yet its vacuum step lies 0.26 ± 0.05 V from that of the stack with no layer, for an unknown cause. So the zero of these shifts is unsure by about that much, and those from the blank were mostly more negative than the measured ones.", "threshold_shift_of_all_cells_V": {"mean": -0.424, "standard_error": 0.083, "cells": 128, "mean_from_the_stack_with_no_layer": -0.159}, "r2SCAN": {"vacuum_step_hafnia_less_silica_eV": -1.558, "slab_gap_eV": 4.243, "highest_filled_state_shares": {"Si": 0.0, "O": 0.89, "Hf": 0.07, "Yb": 0.02, "Gd": 0.02}, "lowest_empty_state_shares": {"Si": 0.0, "O": 0.2, "Hf": 0.78, "Yb": 0.01, "Gd": 0.01}, "threshold_shift_V": -0.043, "largest_force_left_eV_per_angstrom": 0.182, "dopants": {"Gd": {"effective_coordination_number": 4.96, "oxygen_bond_angstrom": 2.289, "share_of_its_oxygens_on_Si": 0.35, "share_of_its_oxygens_on_Hf": 0.75}, "Yb": {"effective_coordination_number": 4.91, "oxygen_bond_angstrom": 2.197, "share_of_its_oxygens_on_Si": 0.35, "share_of_its_oxygens_on_Hf": 0.7}}, "Si_O_Si_bridges": 42, "oxygens_on_one_Si": 12, "O_O_bonds": 0}, "structure_from_the_learned_potentials": {"cell_angstrom": [10.5, 10.5, 29.0], "elements": "Si Si Si Si O Si O O O O O O O O Si O Si O O O O Si Si O Si O Si Si O Si O Si O O Si O O Si Si O Si O O O Si O Si O O O O O O O O Si O O O Si O O O O O O Si O O O Si O O O O Hf Hf Hf O O Hf O Hf O Hf O O Hf O O Hf Hf O O Hf Hf O O Hf Hf O O O O Hf O O Hf O Hf O O Hf O O O O O O O Hf O O O O Hf Hf O O O O O Hf Hf O O O O O O O O Hf Hf Yb O Yb O O Gd O O Gd O O O Yb Gd O Gd O Yb O O", "tags": "10110101010010101001100110010000001010010001110011011111001011010101111012222222211112211112212111111122111221212121221211121121221112221212222211111111111111111111", "positions_angstrom": [[7.436, 9.723, 10.959], [0.029, 0.477, 6.196], [5.777, 1.755, 11.524], [1.843, 0.559, 9.804], [0.359, 4.674, 5.557], [8.336, 3.393, 11.483], [9.82, 3.483, 7.579], [1.67, 3.745, 12.205], [0.684, 6.24, 7.766], [7.525, 7.692, 13.822], [0.181, 1.954, 5.544], [3.672, 9.9, 7.848], [0.026, 7.293, 10.141], [10.15, 7.222, 5.568], [4.574, 3.9, 9.485], [7.643, 7.976, 5.646], [10.364, 6.016, 9.144], [6.54, 6.491, 7.444], [8.519, 3.264, 5.276], [5.266, 2.72, 10.309], [2.992, 5.041, 14.558], [5.299, 6.483, 8.456], [2.772, 0.63, 7.247], [4.674, 1.72, 12.707], [0.777, 2.37, 12.203], [7.267, 3.893, 7.498], [9.726, 9.904, 8.717], [1.87, 4.776, 10.938], [4.418, 3.445, 7.947], [9.18, 8.419, 6.072], [9.658, 9.838, 5.396], [4.358, 3.107, 6.377], [4.987, 6.878, 5.365], [2.139, 1.494, 8.475], [3.99, 6.337, 14.04], [1.559, 10.446, 6.404], [8.487, 7.324, 16.476], [0.732, 6.16, 6.136], [6.57, 6.749, 5.855], [4.992, 8.002, 9.104], [3.713, 6.039, 6.028], [9.44, 8.628, 7.691], [3.912, 6.239, 7.632], [7.155, 2.44, 12.074], [3.668, 8.976, 9.209], [9.041, 9.78, 14.84], [8.556, 4.02, 8.453], [9.779, 0.637, 7.64], [6.196, 0.301, 10.88], [1.412, 8.785, 12.018], [2.232, 6.563, 5.635], [1.287, 1.517, 10.942], [5.472, 5.307, 9.57], [7.002, 8.191, 10.95], [8.397, 3.217, 9.848], [1.47, 7.681, 10.867], [7.074, 5.351, 5.205], [8.817, 5.601, 8.776], [9.694, 2.711, 12.166], [9.993, 3.36, 5.968], [0.561, 4.765, 9.967], [3.222, 10.246, 10.248], [3.708, 4.437, 5.68], [0.686, 9.961, 9.434], [3.584, 1.677, 6.288], [3.35, 7.803, 14.16], [7.146, 3.866, 5.874], [3.141, 4.259, 10.112], [2.494, 7.934, 9.608], [8.551, 10.065, 9.807], [7.821, 9.308, 13.863], [5.812, 2.971, 5.643], [3.745, 0.7, 15.29], [0.836, 6.602, 23.742], [7.839, 6.601, 23.735], [4.338, 10.482, 22.264], [6.088, 2.647, 23.365], [7.838, 10.484, 22.266], [6.088, 4.118, 21.972], [9.59, 6.646, 21.779], [9.587, 2.646, 23.372], [6.411, 9.796, 14.605], [5.68, 0.531, 15.997], [7.897, 5.049, 20.101], [2.094, 0.981, 16.716], [6.089, 6.645, 21.779], [9.589, 4.118, 21.981], [2.581, 6.242, 19.54], [7.356, 4.584, 16.516], [4.319, 5.308, 20.177], [4.509, 2.098, 19.408], [7.839, 5.232, 22.262], [7.834, 3.794, 23.792], [10.086, 4.896, 17.846], [0.838, 5.234, 22.268], [7.089, 2.848, 17.439], [2.841, 5.284, 17.548], [8.129, 10.356, 20.067], [1.494, 4.78, 15.94], [4.749, 4.848, 16.868], [2.017, 6.267, 11.534], [5.549, 3.78, 18.536], [2.585, 1.398, 21.782], [2.587, 9.37, 21.981], [9.8, 0.883, 19.053], [0.69, 10.259, 20.169], [2.516, 9.863, 17.754], [0.836, 10.484, 22.268], [6.09, 1.395, 21.782], [6.231, 6.068, 19.657], [2.584, 6.649, 21.784], [4.861, 5.98, 12.749], [4.338, 5.233, 22.263], [3.077, 2.025, 18.259], [4.34, 6.599, 23.738], [10.195, 3.967, 15.279], [9.587, 9.369, 21.976], [4.339, 3.792, 23.79], [4.279, 0.116, 20.102], [6.089, 9.367, 21.975], [9.81, 4.043, 19.621], [5.828, 1.25, 18.154], [7.34, 7.751, 19.566], [0.837, 1.352, 23.743], [2.124, 2.858, 15.803], [9.142, 5.448, 16.247], [2.588, 2.646, 23.368], [8.097, 4.908, 11.914], [7.836, 9.043, 23.792], [0.835, 9.044, 23.793], [1.157, 10.112, 15.365], [8.474, 2.535, 18.781], [2.5, 9.34, 19.583], [2.587, 7.897, 23.369], [4.339, 9.041, 23.792], [0.838, 3.795, 23.795], [5.781, 9.417, 17.143], [7.838, 1.352, 23.741], [1.206, 7.75, 19.416], [4.337, 1.35, 23.737], [2.588, 4.119, 21.979], [9.587, 1.398, 21.785], [6.088, 7.895, 23.365], [9.587, 7.896, 23.365], [9.486, 8.351, 19.896], [3.878, 7.869, 19.525], [6.806, 6.516, 12.124], [7.512, 1.536, 15.982], [0.074, 1.298, 17.102], [2.428, 9.694, 13.656], [0.472, 6.539, 15.843], [1.118, 1.532, 13.538], [9.844, 1.48, 15.061], [5.08, 3.052, 15.902], [0.918, 5.187, 20.186], [5.064, 6.149, 15.315], [3.662, 2.758, 14.265], [6.171, 9.585, 19.307], [9.695, 9.453, 18.104], [6.442, 7.703, 16.007], [8.111, 10.012, 12.445], [10.266, 8.637, 16.258], [5.713, 6.384, 17.768], [0.386, 2.462, 19.608]]}, "structure_after_r2SCAN": {"cell_angstrom": [10.5, 10.5, 29.0], "elements": "Si Si Si Si O Si O O O O O O O O Si O Si O O O O Si Si O Si O Si Si O Si O Si O O Si O O Si Si O Si O O O Si O Si O O O O O O O O Si O O O Si O O O O O O Si O O O Si O O O O Hf Hf Hf O O Hf O Hf O Hf O O Hf O O Hf Hf O O Hf Hf O O Hf Hf O O O O Hf O O Hf O Hf O O Hf O O O O O O O Hf O O O O Hf Hf O O O O O Hf Hf O O O O O O O O Hf Hf Yb O Yb O O Gd O O Gd O O O Yb Gd O Gd O Yb O O", "tags": "10110101010010101001100110010000001010010001110011011111001011010101111012222222211112211112212111111122111221212121221211121121221112221212222211111111111111111111", "positions_angstrom": [[7.429, 9.67, 10.851], [0.029, 0.477, 6.196], [5.779, 1.664, 11.444], [1.839, 0.548, 9.793], [0.359, 4.674, 5.557], [8.369, 3.277, 11.48], [9.82, 3.483, 7.579], [1.655, 3.764, 12.17], [0.684, 6.24, 7.766], [7.571, 7.626, 13.613], [0.181, 1.954, 5.544], [3.672, 9.9, 7.848], [0.02, 7.288, 10.143], [10.15, 7.222, 5.568], [4.592, 3.888, 9.481], [7.643, 7.976, 5.646], [10.367, 6.014, 9.138], [6.54, 6.491, 7.444], [8.519, 3.264, 5.276], [5.29, 2.69, 10.272], [3.12, 4.927, 14.474], [5.299, 6.483, 8.456], [2.772, 0.63, 7.247], [4.657, 1.585, 12.603], [0.831, 2.36, 12.178], [7.267, 3.893, 7.498], [9.726, 9.904, 8.717], [1.882, 4.781, 10.912], [4.418, 3.445, 7.947], [9.18, 8.419, 6.072], [9.658, 9.838, 5.396], [4.358, 3.107, 6.377], [4.987, 6.878, 5.365], [2.139, 1.494, 8.475], [4.116, 6.195, 13.942], [1.559, 10.446, 6.404], [8.691, 7.167, 16.245], [0.732, 6.16, 6.136], [6.57, 6.749, 5.855], [4.978, 7.995, 9.104], [3.713, 6.039, 6.028], [9.44, 8.628, 7.691], [3.912, 6.239, 7.632], [7.168, 2.31, 12.012], [3.659, 8.968, 9.199], [9.182, 9.619, 14.651], [8.556, 4.02, 8.453], [9.779, 0.637, 7.64], [6.152, 0.203, 10.801], [1.436, 8.777, 11.997], [2.232, 6.563, 5.635], [1.289, 1.548, 10.882], [5.5, 5.298, 9.567], [7.042, 8.13, 10.813], [8.431, 3.188, 9.839], [1.469, 7.672, 10.852], [7.074, 5.351, 5.205], [8.817, 5.601, 8.776], [9.718, 2.592, 12.184], [9.993, 3.36, 5.968], [0.576, 4.762, 9.94], [3.215, 10.232, 10.25], [3.708, 4.437, 5.68], [0.676, 9.952, 9.445], [3.584, 1.677, 6.288], [3.552, 7.696, 14.066], [7.146, 3.866, 5.874], [3.169, 4.258, 10.114], [2.48, 7.93, 9.582], [8.504, 10.104, 9.717], [7.924, 9.23, 13.688], [5.812, 2.971, 5.643], [3.923, 0.626, 15.18], [1.171, 6.457, 23.51], [8.175, 6.456, 23.503], [4.674, 10.338, 22.032], [6.424, 2.502, 23.133], [8.174, 10.34, 22.034], [6.424, 3.973, 21.74], [9.926, 6.501, 21.547], [9.923, 2.502, 23.14], [6.547, 9.783, 14.424], [5.874, 0.478, 15.857], [8.236, 4.894, 19.878], [2.321, 0.85, 16.576], [6.425, 6.5, 21.547], [9.924, 3.973, 21.749], [2.905, 6.13, 19.345], [7.602, 4.433, 16.421], [4.636, 5.193, 19.98], [4.765, 1.961, 19.248], [8.174, 5.088, 22.03], [8.17, 3.65, 23.56], [10.444, 4.728, 17.591], [1.174, 5.09, 22.036], [7.356, 2.703, 17.338], [3.109, 5.177, 17.421], [8.459, 10.197, 19.871], [1.652, 4.648, 15.907], [4.99, 4.692, 16.728], [2.033, 6.267, 11.509], [5.816, 3.647, 18.392], [2.92, 1.253, 21.55], [2.923, 9.226, 21.749], [10.103, 0.751, 18.887], [1.018, 10.13, 19.954], [2.84, 9.738, 17.556], [1.172, 10.34, 22.036], [6.426, 1.25, 21.55], [6.56, 5.9, 19.442], [2.92, 6.504, 21.552], [4.923, 5.836, 12.61], [4.674, 5.088, 22.031], [3.344, 1.894, 18.1], [4.676, 6.455, 23.506], [10.383, 3.843, 15.092], [9.923, 9.224, 21.744], [4.675, 3.648, 23.558], [4.571, -0.021, 19.906], [6.425, 9.222, 21.743], [10.146, 3.912, 19.397], [6.086, 1.141, 18.0], [7.678, 7.568, 19.339], [1.173, 1.207, 23.511], [2.301, 2.755, 15.746], [9.352, 5.296, 16.046], [2.924, 2.502, 23.136], [8.142, 4.784, 11.945], [8.172, 8.898, 23.56], [1.171, 8.9, 23.561], [1.344, 10.024, 15.213], [8.783, 2.399, 18.618], [2.818, 9.21, 19.37], [2.922, 7.752, 23.137], [4.674, 8.897, 23.56], [1.174, 3.65, 23.563], [6.003, 9.336, 16.948], [8.174, 1.207, 23.509], [1.531, 7.622, 19.215], [4.673, 1.206, 23.505], [2.924, 3.974, 21.747], [9.923, 1.253, 21.553], [6.424, 7.75, 23.133], [9.923, 7.751, 23.133], [9.803, 8.213, 19.676], [4.197, 7.762, 19.336], [6.835, 6.41, 11.928], [7.732, 1.42, 15.856], [0.317, 1.176, 16.979], [2.686, 9.645, 13.515], [0.669, 6.404, 15.653], [1.303, 1.508, 13.46], [10.017, 1.343, 14.94], [5.291, 2.915, 15.753], [1.246, 5.053, 19.965], [5.244, 5.966, 15.163], [3.775, 2.68, 14.185], [6.46, 9.418, 19.103], [9.991, 9.303, 17.895], [6.61, 7.587, 15.809], [8.183, 9.962, 12.285], [10.453, 8.474, 16.017], [5.962, 6.239, 17.592], [0.696, 2.33, 19.424]]}, "run_times": ["melt and quench of 2 cells with the learned potential PET-MAD, 64 runs (164 atoms): 2,868 to 4,470 s each on 4 vCPUs (AMD EPYC, Intel Xeon).", "r²SCAN relaxation in VASP, 128 runs (164 atoms): 917 to 5,126 s each on 16 vCPUs (AMD EPYC, Intel Xeon).", "HSE06 single point in VASP, 4 runs (164 atoms): 1,371 to 2,022 s each on 16 vCPUs (AMD EPYC, Intel Xeon)."]}